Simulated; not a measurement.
{"formula": "Rb3Na(SeO3)2", "space_group": "P-3m1", "property": "band gap", "method": {"name": "HSE06, without phonons or spin–orbit coupling, but for the values that name the coupling", "program": "dft", "known_error": "In our tests on crystals other than halides to which it gave 4 to 6 eV, HSE06 missed 14 measured band gaps by 0.4 eV on average, nearly always too narrow, and 28 edges of absorption by as much, either way."}, "values": {"band_gap_eV": 5.49, "gap_type": "indirect", "valence_top_at": "A", "conduction_bottom_at": "K", "least_direct_gap_eV": 5.68, "least_direct_gap_at": "A", "band_gap_with_spin_orbit_eV": 5.49}, "structure": {"cell": {"a": 6.049, "c": 7.323}, "sites": [["Rb", "1a", 0, 0, 0], ["Rb", "2d", "1/3", "2/3", 0.3466], ["Na", "1b", 0, 0, 0.5], ["Se", "2d", "1/3", "2/3", 0.8045], ["O", "6i", 0.1864, 0.8136, 0.7074]], "relaxed_in": "r²SCAN", "starting_structure": "a calculated one from the Alexandria database"}, "ground_state": {"method": "r²SCAN", "program": "dft", "energy_above_hull_meV_per_atom": 0, "band_gap_eV": 4.56, "magnetic_order": "none"}, "notes_on_the_results": {"notes": ["Spin–orbit coupling doesn't change the gap in r²SCAN on this structure, and so is taken not to change HSE06's."]}, "run_times": {"this_property": ["HSE06 single point with band energies (12 atoms, 18 k-points, bands at 2 k-points): 12 s on 16 vCPUs (AMD EPYC).", "r²SCAN+SOC single point with band energies (12 atoms, 4×4×4 k-mesh, with a search for the band edges over many further k-points): 9 s on 16 vCPUs (AMD EPYC).", "Together these used 5.6 vCPU-minutes.", "Of these, the runs added for a study of the band edges with spin–orbit coupling (methods run: r²SCAN+SOC) used 2.4 vCPU-minutes.", "A calculation may also rest on runs that weren't added for it."]}}